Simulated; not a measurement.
{"formula": "GeSbSe", "space_group": "Pnna", "property": "one free layer's structure and bands, and the energy to peel it off the crystal", "method": {"name": "r²SCAN+rVV10, with HSE06 for the gap that is marked so", "program": "dft", "known_error": "In our tests its exfoliation energies lay within the wide scatter of measurements for three crystals and 35% under the one measurement for a fourth, the gaps of 11 monolayers were on average a fifth narrower than tunnelling spectra give on a substrate (which itself narrows them), and the ionisation energies of three dichalcogenides were within 0.15 eV of the usual values on a substrate, so that with the narrow gaps their affinities came out 0.4 to 0.6 eV too large, while wide-gap BN's ionisation energy was 1.5 eV too small. Those tests were all without HSE06."}, "notes": ["X lies along the layer's a, and Y along its b.", "Here k is in the reciprocal vectors of the layer's cell.", "The layer's other figures leave out spin–orbit coupling.", "The layer was relaxed with about 14 Å of vacuum between its images, keeping its symmetry, and wasn't tested for distortions or unstable vibrations. Its cell is converged to about 0.3% by its stress, with any steps made between relaxations in fixed cells.", "The space group and the ground state are the bulk crystal's, as are the sizes of the errors in the later notes, though their warnings about the method hold for the layer too.", "The remaining notes are on the crystal's structure and ground state.", "The gap in r²SCAN+rVV10 is typically 20 to 30% too narrow, by our tests."], "caution": "Some of these results are doubtful; see the notes after them.", "values": {"exfoliation_energy_meV_per_Å2": 17.1, "exfoliation_energy_meV_per_atom": 82, "layer_band_gap_eV": 2.01, "layer_gap_is_direct": null, "layer_least_direct_gap_eV": 2.06, "layer_least_direct_gap_at": "a point 0.5 of the way from Γ to X", "layer_band_gap_hse06_eV": 2.49, "layer_band_gap_with_spin_orbit_eV": 1.94, "layer_ionisation_energy_eV": 5.67, "layer_electron_affinity_eV": 3.66, "layer_magnetic_order": "none", "layer_thickness_between_outermost_nuclei_Å": 3.38, "layer_strain_when_freed_percent": {"least": -0.9, "greatest": -0.8}, "layer_spacing_in_the_crystal_Å": 6.18, "shortest_contact_between_layers_Å": 3.7}, "structure": {"free_layer": {"layer_group_in_its_standard_setting": "p2_122", "cell": {"a": 5.324, "b": 10.652, "gamma": 90.0}, "columns": ["element", "x", "y", "height_Å"], "atoms": [["Ge", 0.0, 0.5, -0.047], ["Ge", 0.4411, 0.75, 0.0], ["Ge", 0.5589, 0.25, 0.0], ["Ge", 0.0, 0.0, 0.047], ["Sb", 0.3215, 0.1, -1.692], ["Sb", 0.6785, 0.9, -1.692], ["Sb", 0.3215, 0.4, 1.692], ["Sb", 0.6785, 0.6, 1.692], ["Se", 0.1813, 0.6439, -1.57], ["Se", 0.8187, 0.3561, -1.57], ["Se", 0.1813, 0.8561, 1.57], ["Se", 0.8187, 0.1439, 1.57]], "relaxed_in": "r²SCAN+rVV10"}, "bulk_crystal": {"cell": {"a": 5.364, "b": 10.746, "c": 12.353}, "sites": [["Ge", "4c", 0.25, 0, 0.2419], ["Ge", "4d", 0.68, 0.25, 0.25], ["Sb", "8e", 0.0741, 0.5995, 0.8819], ["Se", "8e", 0.075, 0.6464, 0.3803]], "relaxed_in": "r²SCAN+rVV10", "starting_structure": "a guess, made by putting other elements into another crystal's structure, and relaxing or resizing it with learned potentials"}}, "ground_state": {"method": "r²SCAN+rVV10", "program": "dft", "energy_above_hull_meV_per_atom": 14, "magnetic_order": "none"}, "notes_on_the_results": {"notes": ["The layer's gap comes out indirect, with its valence top at a point near k = (0.5, 0.39) and its conduction bottom at a point 0.5 of the way from Γ to X, but by under 0.1 eV, too little for the method to settle.", "In HSE06, by the DFT code, at the same positions and without spin–orbit coupling, the layer's gap is 2.49 eV, direct or nearly so. The crystal's gap in HSE06 is 1.71 eV.", "In the DFT code's r²SCAN+rVV10, the layer's gap is 1.94 eV with spin–orbit coupling and 2.01 eV without.", "The shortest contact between the crystal's layers is Sb–Sb, which may be partly a chemical bond, unlike those in the van der Waals crystals of our tests."]}, "run_times": {"this_property": ["r²SCAN+rVV10 single point, 8 runs (24 atoms, 45 k-points): 13 to 23 s each on 16 vCPUs, summing to 2.4 min.", "r²SCAN+rVV10 single point, 3 runs (12 atoms, cell with vacuum): from 16 s (6 k-points) to 22 s (15 k-points) on 4 vCPUs (AMD EPYC), summing to 58 s.", "r²SCAN+rVV10 relaxation in a fixed cell, 4 runs (12 atoms, 15 k-points, cell with vacuum): from 11 s to 16 s (both of those: 5 steps) on 16 vCPUs (AMD EPYC), summing to 54 s.", "r²SCAN+rVV10 single point with band energies, 6 runs (12 atoms, cell with vacuum): from 16 s (15 k-points, bands at 24 k-points) to 23 s (12 k-points, bands at 31 k-points) on 16 vCPUs (AMD EPYC), summing to 2.0 min.", "HSE06 single point with band energies, 2 runs: 28 s (12 atoms, 8 k-points, bands at 2 k-points, cell with vacuum) and 53 s (24 atoms, 20 k-points, bands at 5 k-points) on 32 vCPUs (AMD EPYC).", "r²SCAN+rVV10+SOC single point with band energies (12 atoms, 6 k-points, bands at 15 k-points, cell with vacuum): 34 s on 16 vCPUs (AMD EPYC).", "Together these used 2.4 vCPU-hours."]}}